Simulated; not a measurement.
{"formula": "RbKRuO4", "space_group": "P2_1/m", "property": "effective masses", "method": {"name": "r²SCAN without spin–orbit coupling or phonons, as the bare bands' conductivity masses, averaged over each edge's carriers at 300 K", "program": "The DFT code and BoltzTraP2 26.3.1"}, "notes": ["A carrier's mass is the harmonic mean over directions.", "The distance to the next band is the least at one k-point, among the states within 0.1 eV of the edge.", "The masses are averaged over magnetic domains.", "The moments are held in their order, which a real crystal may have lost at 300 K. Another order, even of nearly the same energy, can halve or double a heavy mass.", "Values are capped at 50 mₑ. A heavier mass is only rough, and the interpolation's noise can make it far too light.", "The remaining notes are on the crystal's structure and ground state.", "r²SCAN can choose the wrong magnetic order, or give one to a crystal that really has none."], "caution": "Some of these results are doubtful; see the notes after them.", "structure": {"cell": {"a": 6.389, "b": 6.234, "c": 7.615, "beta": 109.21}, "sites": [["Rb", "2e", 0.2016, 0.25, 0.4351], ["K", "2e", 0.3077, 0.25, 0.9605], ["Ru", "2e", 0.7503, 0.25, 0.8081], ["O", "2e", 0.9066, 0.25, 0.0473], ["O", "2e", 0.9224, 0.25, 0.6673], ["O", "4f", 0.4342, 0.5274, 0.2421]], "relaxed_in": "r²SCAN", "starting_structure": "a calculated one from the Alexandria database"}, "values": {"electron_mass_mₑ": 27, "electron_masses_by_direction_mₑ": {"at 9° from the normal to the ab plane": 19, "at 9° from a": 31, "along b": 38}, "electron_density_of_states_mass_mₑ": 11, "effective_density_of_conduction_states_at_300_K_per_cm3": 9e+20, "distance_to_the_next_conduction_band_of_its_spin_eV": 0.0, "hole_mass_mₑ": "over 50", "hole_masses_by_direction_mₑ": {"along b": "over 50", "at 9° from the normal to the bc plane": "over 50", "at 9° from c": "over 50"}, "hole_density_of_states_mass_mₑ": 22, "effective_density_of_valence_states_at_300_K_per_cm3": 2.7e+21, "distance_to_the_next_valence_band_of_its_spin_eV": 0.01}, "ground_state": {"method": "r²SCAN", "program": "dft", "energy_above_hull_meV_per_atom": 40, "magnetic_order": "antiferromagnetic"}, "notes_on_the_results": {"notes": ["Holes: 53 mₑ along b, 56 at 9° from the normal to the bc plane and 100 at 9° from c, with a harmonic mean of 65. Their density-of-states mass, with all bands and valleys, is 22.4 mₑ. At the edge's own wavevector, the next band of its spin lies 0.05 eV lower. Among the states within 0.1 eV of the edge, that vertical distance falls to about 0.01 eV.", "The gap of these bands, 1.36 eV, is well under HSE06's, 2.69, so their edges may be other states than the real ones, or have other shapes.", "The magnetic cell is twice as large as the crystal's primitive cell. That folds the bands, so the next band can be the same one, brought from another wavevector.", "The remaining notes are on the crystal's structure and ground state.", "Without a U, the gap in r²SCAN of a compound with moments on an open d shell can be several times too narrow.", "The ground state leaves out spin–orbit coupling, which is strong on Ru, and can change or remove the moments, and with them the order and any gap."], "on_the_method": {"known_error": "We have no test on magnets or on bands as narrow as its electrons' and holes', whose masses depend strongly on the functional, and whose real carriers often hop as small polarons."}}, "run_times": {"this_property": ["r²SCAN single point with band energies, 5 runs (28 atoms, 75 k-points, spin-polarised): from 28 s (bands at 1 k-point) to 3.4 min (bands at 106 k-points) on 16 vCPUs (Intel Xeon), summing to 10 min.", "BoltzTraP2, band interpolation and Boltzmann transport (28 atoms, 16 bands, 130 irreducible k-points): 3 s on 4 vCPUs (AMD EPYC).", "Together these used 2.7 vCPU-hours."]}}